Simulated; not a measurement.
{"formula": "SrCa2BN3", "space_group": "P4/mmm", "property": "Bader charges", "method": {"name": "r²SCAN, with Bader's analysis of the density", "program": "our DFT code", "known_error": "In our tests on over 100 crystals, our DFT code's and VASP's mean charges of an element differed by 0.01 e in the median, and by about 0.3 e at most, in perchlorates, where our DFT code's match a calculation with all the electrons."}, "notes": ["Sites are numbered by element in the order of the structure's list, and are given only where an element's atoms differ by 0.05 e or more.", "A Bader charge is not an oxidation state: in a salt it's usually smaller, and in an alloy it also counts how the atoms share the space.", "Our own script averages the atoms' charges, and gives any maximum of the density on a bond between two like atoms of a non-metal or metalloid to those atoms."], "caution": "The crystal's structure or ground state is in some doubt; see the notes after the results.", "structure": {"cell": {"a": 3.679, "c": 8.175}, "sites": [["Sr", "1a", 0, 0, 0], ["Ca", "2h", 0.5, 0.5, 0.2771], ["B", "1b", 0, 0, 0.5], ["N", "1c", 0.5, 0.5, 0], ["N", "2g", 0, 0, 0.3351]], "relaxed_in": "r²SCAN", "starting_structure": "a calculated one, made by putting other elements into a structure from the Materials Project or the Crystallography Open Database and relaxing it with the learned potential PET-OMat"}, "values": {"mean_charges_e": {"Sr": 1.43, "Ca": 1.45, "B": 2.08, "N": -2.14}, "charges_of_unlike_sites_e": {"N1": -1.95, "N2": -2.23}, "mean_basin_volumes_Å3": {"Sr": 16.7, "Ca": 14.0, "B": 3.9, "N": 20.7}}, "ground_state": {"method": "r²SCAN", "program": "our DFT code", "energy_above_hull_meV_per_atom": 44, "magnetic_order": "none"}, "notes_on_the_results": {"notes": ["The remaining notes are on the crystal's structure and ground state.", "In r²SCAN, a gap as narrow as this crystal's is often half the real one, or less."]}, "run_times": {"this_property": ["Our DFT code, r²SCAN single point with Bader charges (7 atoms, 384 k-points): 8 s on 4 vCPUs (AMD EPYC)."]}}